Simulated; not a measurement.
{"formula": "Ba2GaSnAs", "space_group": "P2_1/m", "property": "lattice thermal conductivity", "of": {"temperature_K": 600}, "method": {"name": "the phonons' Boltzmann equation with three-phonon, four-phonon and isotope scattering but none by electrons, and wave-like tunnelling between branches, on forces from r²SCAN+rVV10", "program": "The DFT code, phono3py 4.13 and FourPhonon 1.3, with our own scripts for the force constants", "known_error": "In our tests near 300 K, some in PBEsol, crystals that were too anharmonic for this method or had imaginary modes came out at 0.3 to 4 times the measured value."}, "notes": ["The crystal is taken as perfectly ordered, and any mixing of its elements on one kind of site, as in a solid solution, would usually lower the conductivity, and greatly if their masses differ widely.", "An element's sites are numbered in the order in which the structure lists them.", "The supercells' electrons are smeared by 0.2 eV, which weakens any anomaly that comes from the Fermi surface.", "Wavevectors q are in the reciprocal axes of the conventional cell.", "The values leave out spin–orbit coupling."], "caution": "Some of these results are doubtful; see the notes after them.", "structure": {"cell": {"a": 7.931, "b": 4.608, "c": 10.139, "beta": 107.24}, "sites": [["Ba", "2e", 0.1972, 0.25, 0.4019], ["Ba", "2e", 0.238, 0.25, 0.9672], ["Ga", "2e", 0.516, 0.25, 0.7381], ["Sn", "2e", 0.6724, 0.25, 0.3004], ["As", "2e", 0.8292, 0.25, 0.8263]], "relaxed_in": "r²SCAN+rVV10", "starting_structure": "a calculated one from the Alexandria database"}, "values": {"conductivity_W_per_m_K": null}, "ground_state": {"method": "r²SCAN+rVV10", "program": "dft", "energy_above_hull_meV_per_atom": 38, "magnetic_order": "none"}, "notes_on_the_results": {"notes": ["The conductivity isn't settled, since in displacements as large as thermal motion's at 600 K the cubic forces are 30.5% of the harmonic ones, and we trust force constants of the lattice at rest only up to 30%. Its phonons' widths are on average 3.8% of their frequencies. The fitted force constants give no imaginary phonon.", "The solution itself came to 0.85 W/(m K), as a mean over directions. That and the figures below may be far off, and count as no values. In our tests, crystals that were too anharmonic mostly came out at 0.4 to 0.9 times their measured conductivities, but CuI at 4 times. The force constants were fitted to the forces in 142 randomly displaced supercells, without the long-range forces of Born charges, which need a gap.", "By direction, the solution came to 0.53 W/(m K) along a, 1.40 along b and 0.60 along c, and its principal values are 0.52, 0.63 and 1.40. The lowest lies 16° from a.", "In r²SCAN+rVV10 the crystal has no gap, or one of under 0.1 eV. Heat that electrons carry, which is most of a good metal's, is left out, and so is their scattering of phonons. In our test, InAs, InSb and black phosphorus, whose calculated gaps are under 0.1 eV, came within 13% of their measured conductivities. Cu, TiC and θ-TaN came within 15% of the lattice's part in published calculations that have that scattering, but W was 4 times as high. Al was about 2 to 3.5 times as high as published even without it. TiN, HfN, TaC and NbC, which were checked for their high values, were 4 to 9 times as high as published lattice parts.", "The heat capacity is 1.16 MJ/(m³ K). In displacements as large as classical thermal motion's, the cubic forces are 30% of the harmonic ones. The strongest bonds set that figure, which says little of a loosely held atom. Over all the modes, most of which carry little heat, the phonons' widths are on average 3.8% of their frequencies, and would be 2.3% without four-phonon scattering. Four-phonon collisions make 17% of the scattering of those that carry the heat.", "Half of the heat is carried by phonons below 31 cm⁻¹, and nine tenths below 73, in a spectrum that reaches 267 and whose widest gap runs from 179 to 250. Half is carried by free paths of over 13 nm, in modes that hold 1.2% of the heat capacity. Half is carried by phonons that are faster than 1.6 km/s, and half by those that live longer than 6.9 ps. These medians follow whichever modes still carry the heat, so more scattering can raise them. Those figures are of the mean over directions. In the worst one, half of the heat is carried by modes that hold 0.42% of the heat capacity, and the carriers' velocities have a median component that way of 1.1 km/s, and their lifetimes a median of 9.9 ps. In the best, those are 1.1%, 1.4 km/s and 5.7 ps.", "By frequency, in steps of 10 cm⁻¹ from zero, the shares of the heat are 7, 23, 20, 14, 10, 8, 6, 5 and 3%, with 4% above 90. By branch, counted from the lowest at each wavevector, the first 6 carry 24, 22, 24, 4, 3 and 3%, and the other 24 together 21%.", "These are the 8 modes with the largest shares of the heat on this mesh of 945 wavevectors, each with its number of equivalent wavevectors, its frequency, speed and lifetime, and their joint share: branch 3 at q = (0, 1/15, 0), ×2, 18 cm⁻¹, 3.7 km/s, 49 ps, 4.2%; branch 3 at q = (1/9, 1/15, 0), ×4, 22 cm⁻¹, 3.3 km/s, 22 ps, 2.5%; branch 1 at q = (1/9, 0, 0), ×2, 8 cm⁻¹, 1.6 km/s, 160 ps, 2.4%; branch 1 at q = (0, 1/15, 0), ×2, 8 cm⁻¹, 1.7 km/s, 130 ps, 2.3%; branch 2 at q = (0, 1/15, 1/7), ×4, 14 cm⁻¹, 2.0 km/s, 54 ps, 2.2%; branch 3 at q = (0, 0, 1/7), ×2, 15 cm⁻¹, 3.1 km/s, 32 ps, 1.9%; branch 3 at q = (0, 1/15, 1/7), ×4, 24 cm⁻¹, 3.5 km/s, 9.8 ps, 1.2%; branch 3 at q = (1/9, 0, −1/7), ×2, 16 cm⁻¹, 2.8 km/s, 26 ps, 1.2%. The modes nearest Γ also stand for the longer waves that the mesh misses, so their shares, and those of the lowest frequencies, depend on the mesh. The four-phonon rates are sampled at random, so the lifetime and share of a mode that is scattered mostly that way can be far off.", "It would be 22% higher without four-phonon scattering, the same with one isotope of each element, and 2% lower by relaxation times, which treat every collision as resisting the flow. Tunnelling between modes gives 12% of it, or 0.10 W/(m K), which is left out of the shares of the heat above. Our own correction for the longest sound waves, which phono3py's mesh samples poorly, gives 10% of the conductivity. In grains of 100 nm, whose walls scatter every phonon, it is 0.69 W/(m K), or 81% as much. That includes 0.11 W/(m K) of tunnelling, which was calculated again with the walls' scattering added to the modes' widths. Of the heat in those grains, tunnelling aside, half is carried below 37 cm⁻¹ and nine tenths below 78, and the lowest three branches carry 62%. With tunnelling, the conductivity within such a grain is 0.41 W/(m K) along a, 1.14 along b and 0.50 along c. Tunnelling isn't calculated again for the mean values without four-phonon scattering and with one isotope of each element, but is held at 0.10 W/(m K).", "By the fitted force constants, the lowest optical mode at Γ is 45 cm⁻¹, moving the atoms mostly along c, with 43% of its kinetic energy on Ba (21% on Ba2 and 21% on Ba1), 37% on Sn and 16% on As; and the lowest mode of the waves that double the cell, at q = (0, 0, 1/2), is 21 cm⁻¹, moving the atoms mostly along a, with 41% of its kinetic energy on Ba (34% on Ba2), 25% on Sn, 18% on As and 17% on Ga. Under 40 cm⁻¹ the fit can be off by tens of cm⁻¹, and can hide a weak instability. A mode can be low because its atoms are heavy, so these shares needn't show which atom is held most loosely.", "A separate calculation of its harmonic spectrum, by frozen waves, found no imaginary mode at its own wavevectors.", "The remaining notes are on the crystal's structure and ground state.", "The ground state's bands, in r²SCAN+rVV10, touch or overlap only slightly, and that functional can close a real gap."]}, "run_times": {"this_property": ["Drawing of randomly displaced supercells: 1 s on 4 vCPUs (AMD EPYC).", "r²SCAN+rVV10 single point, 146 runs: from 9 s (30 atoms, 18 k-points) to 96 s (50 atoms, 18 k-points) on 16 vCPUs, summing to 74 min.", "phono3py and FourPhonon, phonon Boltzmann transport with three-phonon scattering and randomly sampled four-phonon processes, after a fit of force constants to given forces (10 atoms, 945 three-phonon q-points): 5.5 min on 16 vCPUs (AMD EPYC).", "Together these used 21 vCPU-hours."]}}